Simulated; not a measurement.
{"formula": "Li2BaTcCl8", "space_group": "P-1", "property": "magnetic ordering temperature, exchange couplings and magnons", "method": {"name": "r²SCAN+rVV10 fit to collinear orders' energies, with a classical Monte Carlo", "program": "The DFT code and UppASD 6.0.2", "known_error": "On insulators in our tests, it came within a quarter of the measured ordering temperature for 8 of 17, and was mostly too high."}, "notes": ["The couplings are from the energies of collinear orders, with the relaxed crystal held. 14 runs were made, in cells of up to 24 atoms. The k-meshes have 18 to 24 points.", "The magnons are from linear spin-wave theory without anisotropy.", "The Curie–Weiss temperature is much rougher than an ordering temperature, and can have the wrong sign where couplings compete.", "A coupling's neighbours are the number of such pairs that an atom of its first site has, on average.", "With the same couplings, quantum spins S would have mean-field and Curie–Weiss temperatures (S + 1)/S times as large as these classical ones.", "The remaining notes are on the crystal's structure and ground state.", "Without a U, the gap in r²SCAN+rVV10 of a compound with moments on an open d shell can be several times too narrow.", "r²SCAN+rVV10 can choose the wrong magnetic order, or give one to a crystal that really has none."], "structure": {"cell": {"a": 5.962, "b": 6.527, "c": 8.636, "alpha": 116.74, "beta": 92.83, "gamma": 95.13}, "sites": [["Li", "2i", 0.4822, 0.6735, 0.1942], ["Ba", "1a", 0, 0, 0], ["Tc", "1b", 0, 0, 0.5], ["Cl", "2i", 0.073, 0.7105, 0.2191], ["Cl", "2i", 0.1702, 0.8013, 0.6336], ["Cl", "2i", 0.3414, 0.2225, 0.5232], ["Cl", "2i", 0.4766, 0.2746, 0.0538]], "relaxed_in": "r²SCAN+rVV10", "starting_structure": "a calculated one from the Alexandria database"}, "values": {"neel_temperature_K": 17, "mean_field_temperature_K": 26, "curie_weiss_temperature_K": -26, "model_keeps_the_order": true, "magnon_bandwidth_meV": 4.5, "fastest_magnon_speed_km_per_s": 3.1, "slowest_magnon_speed_km_per_s": 1.6, "mean_spins_with_what_they_induce_μB": {"Tc": 3.0}, "chief_couplings": [{"pair": "Tc–Tc", "distance_Å": 5.96, "neighbours": 2, "spins": "opposed", "J_meV": -1.81}, {"pair": "Tc–Tc", "distance_Å": 6.53, "neighbours": 2, "spins": "opposed", "J_meV": -1.24}, {"pair": "Tc–Tc", "distance_Å": 8.64, "neighbours": 2, "spins": "opposed", "J_meV": -0.35}]}, "ground_state": {"method": "r²SCAN+rVV10", "program": "dft", "energy_above_hull_meV_per_atom": 72, "magnetic_order": "antiferromagnetic"}, "notes_on_the_results": {"notes": ["They are fitted to E = −Σ J e·e over pairs of unit vectors, so a positive J favours parallel spins. There are 5 couplings, out to 8.6 Å, which take in those of longer bonds. Of the couplings, 2 are too small to tell from none, and taken as none. The fit misses the energies by 0.06 meV per spin, where those energies span 6.8 meV per spin.", "All of one atom's couplings add up to: Tc +6.80 meV. In such a sum each counts as positive where it favours this order. In the model, parallel spins lie 6.8 meV per spin above this order, with the structure held.", "In the model this order is stable against every small turn, so no spiral, canting or other order lies lower."]}, "run_times": {"this_property": ["r²SCAN+rVV10 single point, 14 runs (24 atoms, spin-polarised): from 12 s to 27 s (both of those: 18 k-points) on 16 vCPUs (Intel Xeon), summing to 4.4 min.", "UppASD, classical Heisenberg Monte Carlo temperature scan with the model's ground state and spin waves (2 spins and 6 couplings per cell, supercells of some thousands of spins): 21 s on 16 vCPUs (AMD EPYC).", "Together these used 76 vCPU-minutes."]}}